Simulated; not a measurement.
{"series": "Loss of a proton from M(V) with 1 × L-tartrate, at a net charge of −1", "what_changes": "the element M", "about": "These values are gathered from the members' own records, and the series may have further members that aren't given here. A pair of members is compared in the methods that have both. The methods disagree on it if two put it in opposite orders, each by more than any stated margin, and it's otherwise too close to tell if one is within that margin. Signs are counted likewise. A percentage is null where the mean size is within the margin. Agreement between methods doesn't show that they're right.", "quantities": [{"quantity": "pKa, with 12 outer waters", "methods_and_checks": ["Single points in def2-TZVPD and SMD water, with any CCSD(T) in a local approximation (DLPNO) and near its basis limit, on B3LYP-D4's structures and vibrations of the lowest forms that a learned potential proposed, at 25 °C. Any CCSD(T) has ωB97M-V's outer waters. All methods share their arrangements, which scatter by about 6 kJ/mol a solute, so small differences between members may be chance. Against 183 pKa values of complexes and oxoacids that were measured, or follow from measured constants, ωB97M-V's values with 12 outer waters were 1.6 powers of ten off on average (26% of their mean size), with a mean error of −0.3. The other methods' average misses were: PBE0-D3(BJ) 2.2, r²SCAN-D4 2.6, CCSD(T) 2.1 (on 81). Between like-charged cases that differ only in the ion or the ligand, the 1548 changes were off by 55% of their measured mean size, and 90% of the 1221 of a power of ten or more had the right sign. Within one oxidation state, the 563 changes were off by 80% of their measured mean size, and 85% of the 362 of a power of ten or more had the right sign. The check of ωB97M-V, whose marks were 2 powers of ten, 50% and 85%, was missed. ", {"for": ["Ta"], "about": "The local approximation can err more for a metal's oxo ions than for other species. On seven such reactions it was within 0.04 eV of canonical CCSD(T) for four, and off by 1.0, 2.2 and 2.3 powers of ten for the rest, the last being for HMnO₄'s pKa with no outer waters, which it puts at −2.0 against the canonical −4.3 (about 50% off)."}], "members": [{"member": "As", "note": "[As(C₄H₃O₆)(OH)₃]⁻ ⇌ [As(C₄H₂O₆)(OH)₃]²⁻ + H⁺.", "ωB97M-V": 2.8, "PBE0-D3(BJ)": 1.7, "r²SCAN-D4": 2.0, "CCSD(T)": 3.4}, {"member": "Ta", "note": "[Ta(C₄H₃O₆)(OH)₃]⁻ + H₂O ⇌ [Ta(C₄H₃O₆)(OH)₄]²⁻ + H⁺.", "ωB97M-V": 7.8, "PBE0-D3(BJ)": 8.1, "r²SCAN-D4": 7.5, "CCSD(T)": 9.1}], "agreement": {"margin": 0.5, "all methods": {"on_each_member's_sign": {"agree": 2, "disagree": 0}, "on_each_pair's_order": {"agree": 1, "disagree": 0}}, "PBE0-D3(BJ) against ωB97M-V": {"on_each_member's_sign": {"agree": 2, "disagree": 0}, "on_each_pair's_order": {"agree": 1, "disagree": 0}, "mean_difference": -0.4, "mean_absolute_difference_as_percent_of_the_mean_size": 13.2, "mean_absolute_difference_in_changes_between_members_as_percent_of_their_mean_size": 28.0}, "r²SCAN-D4 against ωB97M-V": {"on_each_member's_sign": {"agree": 2, "disagree": 0}, "on_each_pair's_order": {"agree": 1, "disagree": 0}, "mean_difference": -0.55, "mean_absolute_difference_as_percent_of_the_mean_size": 10.4, "mean_absolute_difference_in_changes_between_members_as_percent_of_their_mean_size": 10.0}, "CCSD(T) against ωB97M-V": {"on_each_member's_sign": {"agree": 2, "disagree": 0}, "on_each_pair's_order": {"agree": 1, "disagree": 0}, "mean_difference": 0.95, "mean_absolute_difference_as_percent_of_the_mean_size": 17.9, "mean_absolute_difference_in_changes_between_members_as_percent_of_their_mean_size": 14.0}}}, {"quantity": "pKa, with no outer waters", "methods_and_checks": ["Single points in def2-TZVPD and SMD water, with any CCSD(T) in a local approximation (DLPNO) and near its basis limit, on B3LYP-D4's structures and vibrations of the lowest forms that a learned potential proposed, at 25 °C. Each species' form was chosen by ωB97M-V, allowing for outer waters, and so needn't be its lowest without them, or in another method. Against 184 pKa values of complexes and oxoacids that were measured, or follow from measured constants, ωB97M-V's values with no outer waters were 3.7 powers of ten off on average (61% of their mean size), with a mean error of −1.6. The other methods' average misses were: PBE0-D3(BJ) 3.7, r²SCAN-D4 3.6, LC-ωPBE-D3(BJ) 3.8, CCSD(T) 4.3 (on 98). Between like-charged cases that differ only in the ion or the ligand, the 1583 changes were off by 91% of their measured mean size, and 87% of the 1256 of a power of ten or more had the right sign. Within one oxidation state, the 564 changes were off by 118% of their measured mean size, and 85% of the 363 of a power of ten or more had the right sign. The check of ωB97M-V, whose marks were 2 powers of ten, 50% and 85%, was missed. ", {"for": ["Ta"], "about": "The local approximation can err more for a metal's oxo ions than for other species. On seven such reactions it was within 0.04 eV of canonical CCSD(T) for four, and off by 1.0, 2.2 and 2.3 powers of ten for the rest, the last being for HMnO₄'s pKa with no outer waters, which it puts at −2.0 against the canonical −4.3 (about 50% off)."}], "members": [{"member": "As", "note": "[As(C₄H₃O₆)(OH)₃]⁻ ⇌ [As(C₄H₂O₆)(OH)₃]²⁻ + H⁺.", "ωB97M-V": 4.1, "PBE0-D3(BJ)": 6.7, "r²SCAN-D4": 5.4, "LC-ωPBE-D3(BJ)": 6.7, "CCSD(T)": 6.3}, {"member": "Ta", "note": "[Ta(C₄H₃O₆)(OH)₃]⁻ + H₂O ⇌ [Ta(C₄H₃O₆)(OH)₄]²⁻ + H⁺.", "ωB97M-V": 8.1, "PBE0-D3(BJ)": 10.8, "r²SCAN-D4": 9.2, "LC-ωPBE-D3(BJ)": 11.2, "CCSD(T)": 11.0}], "agreement": {"margin": 0.5, "all methods": {"on_each_member's_sign": {"agree": 2, "disagree": 0}, "on_each_pair's_order": {"agree": 1, "disagree": 0}}, "PBE0-D3(BJ) against ωB97M-V": {"on_each_member's_sign": {"agree": 2, "disagree": 0}, "on_each_pair's_order": {"agree": 1, "disagree": 0}, "mean_difference": 2.65, "mean_absolute_difference_as_percent_of_the_mean_size": 43.4, "mean_absolute_difference_in_changes_between_members_as_percent_of_their_mean_size": 2.5}, "r²SCAN-D4 against ωB97M-V": {"on_each_member's_sign": {"agree": 2, "disagree": 0}, "on_each_pair's_order": {"agree": 1, "disagree": 0}, "mean_difference": 1.2, "mean_absolute_difference_as_percent_of_the_mean_size": 19.7, "mean_absolute_difference_in_changes_between_members_as_percent_of_their_mean_size": 5.0}, "LC-ωPBE-D3(BJ) against ωB97M-V": {"on_each_member's_sign": {"agree": 2, "disagree": 0}, "on_each_pair's_order": {"agree": 1, "disagree": 0}, "mean_difference": 2.85, "mean_absolute_difference_as_percent_of_the_mean_size": 46.7, "mean_absolute_difference_in_changes_between_members_as_percent_of_their_mean_size": 12.5}, "CCSD(T) against ωB97M-V": {"on_each_member's_sign": {"agree": 2, "disagree": 0}, "on_each_pair's_order": {"agree": 1, "disagree": 0}, "mean_difference": 2.55, "mean_absolute_difference_as_percent_of_the_mean_size": 41.8, "mean_absolute_difference_in_changes_between_members_as_percent_of_their_mean_size": 17.5}}}]}